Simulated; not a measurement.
{"formula": "NbPtGe", "space_group": "Pnma", "property": "orbital make-up of the electronic states", "method": {"name": "r²SCAN, with Löwdin's projections of the states", "program": "our DFT code", "known_error": "In our tests on 61 crystals, our DFT code and VASP agreed within 0.05 eV on a centre and 1 point on a share nine times in ten, but another choice of orbitals often changes a share by 10 to 60% of itself, and typically moves a centre by 0.1 eV, or by 0.3 for an early metal's d and 0.7 for a metal's p."}, "notes": ["Our DFT code projects the states on free atoms' orbitals, made orthogonal by Löwdin's method, and our own script averages over energy, so counts and shares are approximate.", "A shell's centre is the mean energy of the middle 80% of its filled states, over all its element's atoms, and its marks are the means around their 10% and 90% points. Its count includes its share of the bonds, so a formally empty shell has one too.", "Energies are from the Fermi level, and states are counted down to −12 eV, or −17 for Nb 4d, Ge 4s and Ge 4p. A shell may have gaps between its marks, so its centre is a mean and needn't be a level. Weight in a distant band can pull a mark far out, and the centre too.", "Densities of states are of both spins, and are converged to about 5%, except beside narrow peaks and in dips. Those at the Fermi level are averaged over about 0.1 eV, so beside a steep edge they take in its tail.", "The rest of the states lies in shells that aren't named, such as most elements' outer s, or in no orbital, as between the atoms. Most metals' empty p shells aren't projected on, so their neighbours' counts and shares take in part of that weight.", "These states are calculated without spin–orbit coupling, which would split Pt 5d."], "structure": {"cell": {"a": 6.523, "b": 3.905, "c": 7.554}, "sites": [["Nb", "4c", 0.0271, 0.25, 0.1641], ["Pt", "4c", 0.1543, 0.25, 0.5657], ["Ge", "4c", 0.268, 0.25, 0.8735]], "relaxed_in": "r²SCAN", "starting_structure": "a calculated one from the Materials Project"}, "values": {"filled_shells": {"Nb 4d": {"electrons_per_atom": 4.3, "centre_eV": -2.67, "lower_mark_eV": -6.8, "upper_mark_eV": -0.5}, "Pt 5d": {"electrons_per_atom": 8.9, "centre_eV": -4.54, "lower_mark_eV": -6.5, "upper_mark_eV": -2.1}, "Ge 4s": {"electrons_per_atom": 1.3, "centre_eV": -10.41, "lower_mark_eV": -11.7, "upper_mark_eV": -4.7}, "Ge 4p": {"electrons_per_atom": 2.9, "centre_eV": -4.71, "lower_mark_eV": -7.2, "upper_mark_eV": -1.6}}, "states_at_the_fermi_level_per_eV_per_atom": 0.53, "mean_states_per_eV_per_atom_in_ranges_from_the_fermi_level": {"−1.5 to 0 eV": 0.54, "−0.3 to 0 eV": 0.46, "0 to 0.3 eV": 0.64, "0 to 1.5 eV": 0.7}, "shares_at_the_fermi_level_percent": {"Nb 4d": 63, "Pt 5d": 22, "Ge 4p": 10, "Ge 4s": 1, "the rest": 4}, "states_at_the_fermi_level_per_eV_per_atom_of_its_element": {"Nb 4d": 1.0, "Pt 5d": 0.35, "Ge 4s": 0.013, "Ge 4p": 0.16}}, "ground_state": {"method": "r²SCAN", "program": "our DFT code", "energy_above_hull_meV_per_atom": 0, "magnetic_order": "none"}, "notes_on_the_results": {"notes": ["Within 1.5 eV of the Fermi level the density of states, per eV and atom and averaged over about 0.1 eV, is highest (1.04) at +1.20 eV. Within 1.5 eV of the Fermi level it is lowest (0.19) at −0.70 eV."]}, "run_times": {"this_property": ["Our DFT code, r²SCAN single point with density of states (12 atoms, 270 k-points, 1,530-point k-mesh for the density of states): 29 s on 16 vCPUs (AMD EPYC)."]}}